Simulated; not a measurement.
{"formula": "CuAl0.875Ga0.125S2", "space_group": "I-42d", "property": "random alloy", "of": {"alloy": "CuAl1-xGaxS2", "x": 0.125}, "method": {"name": "r²SCAN on a special quasirandom cell of 128 atoms, at 0 K and without the entropy of mixing; the gap is HSE06's without spin–orbit coupling, self-consistent on one k-point, plus what a dense mesh adds in the end members, and with degenerate band edges averaged", "program": "The DFT code, and icet 4.0 for the arrangement", "known_error": "In our tests on 14 alloys of tetrahedral semiconductors, the gap (with spin–orbit coupling, where that was calculated) was on average 0.2 eV narrower than the measured one (mostly at low temperature); and six alloys' interaction parameters lay on average 0.03 eV from those fitted to phase diagrams, usually above."}, "notes": ["In our tests two codes' mixing energies differed by up to 1.3 meV per atom, which here would be 0.05 eV in the interaction parameter.", "The cell holds only 4 Ga atoms, so it is a rough stand-in for a random alloy, above all for the bowing.", "The distances are means over each shared site's 4 nearest atoms.", "The formation energy is relative to fcc Cu, fcc Al, α-Ga and orthorhombic S₈.", "Coordinates of k are in the reciprocal axes of the conventional cell."], "structure": {"cell": {"a": 5.297, "c": 10.481}, "sites": [["Cu", "4a", 0, 0, 0], [{"Al": 0.875, "Ga": 0.125}, "4b", 0, 0, 0.5], ["S", "8d", 0.2559, 0.25, 0.125]], "relaxed_in": "r²SCAN", "starting_structure": "one between the relaxed CuAlS2 and CuGaS2, both begun in the structure of CuAlS2, which is a measured one from the Crystallography Open Database"}, "values": {"band_gap_eV": 2.96, "band_gap_with_spin_orbit_eV": 2.95, "gap_type": "direct", "valence_top_at": "Γ", "conduction_bottom_at": "Γ", "gaps_to_the_conduction_edge_at_other_points_eV": {"zone-boundary point k = (0, 0, 1)": 3.27}, "bowing_at_this_x_eV": 0.66, "end_members_gaps_in_this_structure_eV": {"CuAlS2": 3.16, "CuGaS2": 2.15}, "mixing_energy_meV_per_atom": 0.3, "interaction_parameter_eV_per_shared_site": 0.011, "formation_energy_eV_per_atom": -0.938, "density_g_per_cm3": 3.61, "volume_Å3_per_atom": 18.38, "volume_above_vegards_law_percent": 0.0, "mean_nearest_neighbour_distances_Å": {"Al–S": 2.26, "Ga–S": 2.29}}, "ground_state": {"method": "r²SCAN", "program": "dft", "energy_above_hull_meV_per_atom": 0}, "notes_on_the_results": {"notes": ["The structure is the supercell's average, in CuAlS2's symmetry, and the atoms lie up to 0.04 Å from its sites. A learned potential took the relaxation's first steps, and DFT finished it."]}, "run_times": {"this_property": ["r²SCAN single point, 6 runs (8 atoms): from 7 s to 13 s (both of those: 128 k-points) on 4 vCPUs (AMD EPYC), summing to 59 s.", "r²SCAN relaxation, 2 runs (8 atoms, 75 k-points, 4 steps): 9 to 10 s each on 4 vCPUs (AMD EPYC).", "r²SCAN relaxation (128 atoms, 2×2×2 k-mesh, 3 steps): 96 s on 16 vCPUs (AMD EPYC).", "r²SCAN single point with band energies, 6 runs (8 atoms): from 6 s (75 k-points, bands at 11 k-points) to 14 s (75 k-points, bands at 61 k-points) on 4 vCPUs (AMD EPYC), summing to 53 s.", "r²SCAN single point with band energies (128 atoms, 1 k-point, bands at 2 k-points): 32 s on 16 vCPUs (AMD EPYC).", "The learned potential PET-MAD, first guess at the structure, which DFT may not use (8 atoms): 11 s on 4 vCPUs (Intel Xeon).", "The learned potential PET-MAD, relaxations of the shaken end members, with the choice of their supercell (128 atoms): 52 s on 4 vCPUs (Intel Xeon).", "HSE06 single point with band energies, 4 runs (8 atoms, bands at 2 k-points): from 13 s (75 k-points) to 32 s (5×5×5 k-mesh) on 16 vCPUs (AMD EPYC), summing to 90 s.", "icet and the learned potential PET-MAD, search for a special quasirandom structure, and its relaxation to start DFT from (128 atoms): 39 s on 4 vCPUs (Intel Xeon).", "r²SCAN+SOC single point with band energies, 2 runs (8 atoms, 16 k-points, bands at 2 k-points): 15 to 19 s each on 4 vCPUs (AMD EPYC).", "HSE06 single point with unfolded bands (128 atoms, 1 k-point, bands at 2 k-points): 22 min on 32 vCPUs (AMD EPYC).", "Together these used 13 vCPU-hours.", "Its runs, timed or not, include those on its pure end members."]}}